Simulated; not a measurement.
{"formula": "Pu7AsBr12", "space_group": "R-3", "property": "magnetic ground state among collinear orders", "method": {"name": "r²SCAN+U (U = 1 eV on Pu)", "program": "dft", "known_error": "Our tests don't give its error for the magnetic order of a compound of Np or Pu, and it can choose the wrong order, or give one to a crystal that really has none."}, "notes": ["The moments are spins alone, and a site's is that within a sphere whose radius is about 0.4 of its atom's shortest bond.", "A label such as Pu1 counts that element's sites, in the structure's order.", "The values with spin–orbit coupling rest on a further run, with no atom moved and the spins started along c. All the others leave it out. A small change in an actinide's spin doesn't show that the coupling matters little.", "The polarisation is averaged over about 0.1 eV.", "The moments on plutonium are the spins alone, without the orbital moment, which opposes the spin and is usually as large or larger. The real moments on plutonium, and their order, may be quite different, and in many such metals they vanish. With five 5f electrons plutonium's real moment is about 1 μB at most, and with six it is zero, so a larger spin here doesn't mean a larger real moment."], "caution": "Some of these results are doubtful; see the notes after them.", "structure": {"cell": {"a": 15.289, "c": 10.753}, "sites": [["Pu", "3a", 0, 0, 0], ["Pu", "18f", 0.0448, 0.1755, 0.3417], ["As", "3b", 0, 0, 0.5], ["Br", "18f", 0.0237, 0.5852, 0.1609], ["Br", "18f", 0.0449, 0.174, 0.8286]], "relaxed_in": "r²SCAN+U (U = 1 eV on Pu)", "starting_structure": "a calculated one from the Alexandria database"}, "values": {"magnetic_order": "ferromagnetic", "kind_of_order_is_decided_in_this_method": true, "net_moment_μB_per_formula_unit": 41.0, "magnetisation_T": 0.66, "site_moments_μB": {"Pu1": 5.51, "Pu2": 5.36, "As": -0.15}, "spin_polarisation_at_fermi_level_percent": 100, "whole_band_gap_of_the_insulating_spin_eV": 3.33, "with_spin_orbit": {"sizes_of_spin_moments_μB": {"Pu": {"from": 5.15, "to": 5.32}, "As": 0.15}, "net_spin_moment_μB_per_formula_unit": 40.03}, "without_it_on_the_same_k_points": {"sizes_of_spin_moments_μB": {"Pu": {"from": 5.36, "to": 5.51}, "As": 0.15}, "net_spin_moment_μB_per_formula_unit": 41.0}, "list_of_orders": [{"order": "parallel spins", "energy_meV_per_magnetic_atom": 0}, {"order": "spins opposed in none of the Pu2–Pu2 pairs at 4.18 Å, 2/3 at 4.38 Å, none of the Pu1–Pu2 pairs at 4.40 Å and 2/3 of the Pu2–Pu2 pairs at 6.06 Å", "energy_meV_per_magnetic_atom": 10.1}, {"order": "spins opposed in none of the Pu2–Pu2 pairs at 4.18 Å, none at 4.38 Å, all of the Pu1–Pu2 pairs at 4.40 Å and none of the Pu2–Pu2 pairs at 6.06 Å", "energy_meV_per_magnetic_atom": 11.5}, {"order": "spins opposed in none of the Pu2–Pu2 pairs at 4.18 Å, all at 4.38 Å, half of the Pu1–Pu2 pairs at 4.40 Å and all of the Pu2–Pu2 pairs at 6.06 Å", "energy_meV_per_magnetic_atom": 23}]}, "ground_state": {"method": "r²SCAN+U", "program": "dft", "energy_above_hull_meV_per_atom": 4}, "notes_on_the_results": {"notes": ["By their coarse meshes of k-points, the list's energies can be several meV off.", "The pairs that Br bridges at over 140° are Pu–Br–Pu at 6.06 Å (178°).", "This is the lowest state found from nine collinear starts (one more did not converge). The list's distances and energies, per Pu, are from rougher runs with fewer k-points, on the structure relaxed from parallel spins. The list leaves out further states, from +41 up.", "The electrons with a U may settle in several states, and this is the lowest that a search found in this cell.", "It is a half-metal, with its gap in the minority spin.", "The crystal comes out as a metal with its U, which suits insulators: a U favours moments, and an order of charges or orbitals that would open a gap can be missed.", "Spin–orbit coupling takes the ground state's density of states at the Fermi level from 0.60 to 0.91 per eV per atom. So large a change may come from a sharp peak, and is then unreliable."]}}